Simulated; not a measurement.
{"material": "amorphous SiO₂/largely crystalline HfO₂ with an oxide layer of 75% Ga and 25% Mo", "family": "dipole layers between amorphous silica and largely crystalline hafnia", "design": {"dopant": "Mo", "codopant": "Ga", "share": 75}, "added_cations_1e14_per_cm2": {"Ga": 5.44, "Mo": 1.81}, "method": "Learned potentials made this structure. NEP89 quenched the two films, and PET-MAD relaxed them, and then, with every mass set to 25 u, melted the middle of the stack at 5000 K, held it at 3200 K for 4.5 ps, cooled it to 1400 K in 9 ps and then to 100 K, and relaxed it. r²SCAN at 500 eV (PAW, Γ point, dipole correction) then relaxed it for up to 12 steps, towards 0.12 eV/Å. Atoms tagged 0 stayed where the potentials put them, and those tagged 2 moved as one body. The undoped stacks' and crystalline oxides' values were calculated beforehand in the DFT code, with the same PAW files. A threshold shift is the vacuum step of a blank, which is the same stack with a layer of HfO₂, less this stack's.", "check_against_measurements": "This method missed its check: for six elements, differences between mean shifts were 0.32 V off, where 0.25 was allowed and predicting no change gives 0.44. That supports a large change's direction, and not its size. The other quantities are unchecked. No measured shift was compared for Ga. No measured shift was compared for Mo.", "limits": "There is no silicon channel, gate metal or fixed charge, and the layer was put at the interface by hand. The potentials have no explicit long-range electrostatics. PET-MAD's energies favour large dipoles more than r²SCAN's do, so it probably exaggerates differences between layers. The slab's free faces can set its gap. The melt's height is fixed by an assumed volume for each oxide, which the added thickness mostly repeats.", "note": "This is one small glass. Its step scatters from glass to glass by 0.6 to 1.2 V, depending on the layer, so only the mean of many is a prediction. A state's shares are as the DFT code divides it among the atoms, and another division would give other shares.", "zero_of_the_shifts": "The blank only adds HfO₂ to HfO₂, which should shift nothing, yet its vacuum step lies 0.26 ± 0.05 V from that of the stack with no layer, for an unknown cause. So the zero of these shifts is unsure by about that much, and those from the blank were mostly more negative than the measured ones.", "threshold_shift_of_all_cells_V": {"mean": 0.204, "standard_error": 0.068, "cells": 126, "mean_from_the_stack_with_no_layer": 0.467}, "r2SCAN": {"vacuum_step_hafnia_less_silica_eV": -2.061, "slab_gap_eV": 2.045, "highest_filled_state_shares": {"O": 0.95, "Si": 0.03, "Hf": 0.0, "Ga": 0.02, "Mo": 0.0}, "lowest_empty_state_shares": {"O": 0.41, "Si": 0.0, "Hf": 0.02, "Ga": 0.01, "Mo": 0.56}, "threshold_shift_V": 1.294, "largest_force_left_eV_per_angstrom": 0.079, "dopants": {"Ga": {"effective_coordination_number": 4.26, "oxygen_bond_angstrom": 1.875, "share_of_its_oxygens_on_Si": 0.48, "share_of_its_oxygens_on_Hf": 0.57}, "Mo": {"effective_coordination_number": 4.15, "oxygen_bond_angstrom": 1.79, "share_of_its_oxygens_on_Si": 0.12, "share_of_its_oxygens_on_Hf": 0.5}}, "Si_O_Si_bridges": 44, "oxygens_on_one_Si": 10, "O_O_bonds": 0}, "structure_from_the_learned_potentials": {"cell_angstrom": [10.5, 10.5, 29.0], "elements": "O Si Si O O Si Si O O Si O O O O O O Si Si O O O O O Si O O O O O Si O O Si Si Si O O O O O Si O Si O O Si O Si O O O O O O Si Si Si O Si O Si O O O O O Si Si Si O O O O O Hf O O O O O Hf O Hf O Hf O O O O Hf O O O O O Hf O Hf Hf O Hf O O Hf Hf O O O O Hf O O Hf O O Hf Hf O Hf Hf O Hf Hf O O O Hf O O O O Hf O Hf O O Hf Hf O O O O O O O O O O Ga O O Ga O O O Mo O Ga Ga O Ga O O O Mo O Ga", "tags": "10001001011011011111001100001111101001110010110010011001110010110010011122221221212122121122222112222121121211221221121211111121211221122211111111111111111111111111111", "positions_angstrom": [[1.571, 2.955, 11.059], [0.858, 0.258, 6.496], [0.683, 7.931, 6.148], [0.767, 7.976, 7.778], [6.358, 1.98, 12.964], [5.648, 7.048, 6.402], [1.409, 3.101, 6.561], [4.629, 3.139, 14.672], [6.904, 7.275, 5.35], [3.818, 1.071, 11.128], [2.16, 9.594, 14.443], [8.52, 2.298, 8.023], [5.349, 1.234, 10.672], [6.968, 10.145, 11.857], [2.857, 6.079, 7.868], [3.713, 1.963, 12.508], [3.52, 4.316, 14.978], [4.876, 1.908, 13.662], [1.146, 5.342, 9.758], [2.133, 8.88, 9.905], [10.346, 3.455, 6.303], [1.143, 9.414, 5.614], [3.042, 1.446, 9.782], [8.977, 7.401, 9.881], [4.306, 6.373, 5.746], [8.108, 4.556, 6.802], [7.948, 8.412, 7.435], [8.141, 2.042, 5.55], [7.631, 7.884, 10.638], [8.175, 3.015, 9.487], [9.732, 6.493, 10.975], [3.031, 4.671, 12.126], [6.37, 7.253, 13.825], [8.178, 8.204, 5.814], [6.517, 9.008, 10.762], [1.36, 10.481, 8.019], [1.685, 6.778, 5.62], [3.396, 10.089, 11.689], [6.5, 9.763, 9.353], [5.01, 8.482, 10.866], [8.206, 0.493, 6.104], [6.148, 6.028, 7.551], [6.699, 1.23, 11.545], [6.993, 0.261, 7.199], [2.133, 3.852, 14.291], [3.357, 8.338, 10.861], [1.627, 2.932, 8.148], [8.802, 3.104, 6.627], [9.935, 8.773, 9.61], [5.395, 8.51, 7.132], [6.852, 3.969, 9.053], [9.394, 3.937, 10.077], [5.751, 6.41, 12.634], [9.749, 0.4, 6.618], [2.838, 5.842, 6.274], [2.347, 2.91, 9.62], [10.409, 5.038, 10.793], [6.558, 6.468, 15.315], [6.639, 9.308, 7.867], [1.596, 1.596, 5.928], [1.714, 3.788, 12.574], [2.412, 4.269, 5.988], [3.419, 6.715, 10.339], [7.838, 1.957, 10.67], [9.667, 7.594, 5.624], [8.064, 9.692, 5.109], [2.714, 5.596, 9.398], [0.899, 9.18, 8.869], [7.376, 5.182, 8.119], [8.446, 6.252, 8.799], [3.108, 7.842, 12.468], [3.421, 4.134, 9.504], [4.524, 6.531, 22.08], [4.194, 8.28, 23.891], [3.045, 10.031, 23.465], [7.003, 4.781, 23.844], [8.56, 1.359, 20.317], [9.447, 8.284, 23.888], [7.045, 10.034, 21.885], [3.832, 10.264, 19.251], [0.382, 1.281, 22.358], [9.854, 10.159, 13.763], [5.638, 4.78, 22.366], [8.52, 8.164, 19.917], [3.048, 3.03, 23.462], [1.75, 4.786, 23.841], [3.028, 7.872, 19.319], [7.051, 6.525, 21.883], [5.18, 8.351, 14.416], [9.692, 8.181, 18.22], [4.521, 3.031, 22.072], [4.52, 10.033, 22.08], [9.773, 6.534, 22.075], [1.749, 1.281, 23.831], [9.446, 4.786, 23.891], [7.812, 10.107, 19.966], [9.071, 10.12, 18.109], [8.301, 6.531, 23.468], [5.636, 1.283, 22.369], [9.444, 1.277, 23.886], [8.3, 3.032, 23.473], [5.902, 8.227, 20.154], [1.796, 3.035, 21.878], [7.414, 2.94, 19.816], [4.656, 6.833, 16.224], [7.052, 3.031, 21.886], [2.973, 4.947, 19.603], [9.772, 3.035, 22.082], [1.13, 1.18, 20.076], [1.921, 9.864, 19.746], [9.766, 10.031, 22.07], [7.005, 8.28, 23.836], [1.765, 3.102, 19.657], [1.796, 10.028, 21.878], [1.8, 6.53, 21.878], [7.953, 0.984, 17.035], [9.723, 4.453, 18.043], [4.19, 1.285, 23.89], [4.591, 4.45, 18.561], [3.048, 6.53, 23.466], [5.826, 4.837, 20.22], [4.993, 1.258, 18.396], [7.087, 6.516, 19.648], [0.907, 0.731, 15.887], [0.53, 4.71, 20.271], [0.602, 8.331, 20.175], [0.387, 4.785, 22.364], [5.245, 8.67, 17.044], [1.753, 8.283, 23.835], [8.034, 6.935, 17.878], [3.503, 2.602, 18.726], [8.3, 10.03, 23.467], [7.002, 1.285, 23.846], [1.641, 6.457, 19.761], [6.661, 10.48, 18.427], [4.193, 4.777, 23.885], [0.386, 8.284, 22.36], [5.634, 8.282, 22.366], [8.976, 1.855, 15.317], [5.853, 1.459, 20.274], [9.133, 4.884, 16.244], [0.288, 6.409, 18.254], [1.114, 9.37, 17.789], [3.46, 0.138, 16.726], [6.023, 3.076, 18.28], [7.549, 10.006, 15.55], [0.36, 4.692, 12.321], [4.72, 0.347, 14.241], [8.292, 6.431, 16.104], [0.821, 3.354, 17.988], [2.881, 7.929, 16.34], [3.719, 9.369, 13.433], [0.637, 2.221, 13.291], [9.455, 7.93, 15.988], [3.915, 5.844, 14.475], [10.399, 1.203, 14.508], [7.811, 7.865, 13.54], [4.668, 8.589, 18.852], [8.732, 8.963, 14.633], [5.39, 6.297, 18.078], [5.697, 10.0, 15.707], [3.804, 4.767, 16.58], [8.324, 4.812, 19.566], [5.916, 1.202, 16.513], [2.18, 9.597, 16.256], [8.566, 2.653, 18.021], [3.928, 6.132, 12.549]]}, "structure_after_r2SCAN": {"cell_angstrom": [10.5, 10.5, 29.0], "elements": "O Si Si O O Si Si O O Si O O O O O O Si Si O O O O O Si O O O O O Si O O Si Si Si O O O O O Si O Si O O Si O Si O O O O O O Si Si Si O Si O Si O O O O O Si Si Si O O O O O Hf O O O O O Hf O Hf O Hf O O O O Hf O O O O O Hf O Hf Hf O Hf O O Hf Hf O O O O Hf O O Hf O O Hf Hf O Hf Hf O Hf Hf O O O Hf O O O O Hf O Hf O O Hf Hf O O O O O O O O O O Ga O O Ga O O O Mo O Ga Ga O Ga O O O Mo O Ga", "tags": "10001001011011011111001100001111101001110010110010011001110010110010011122221221212122121122222112222121121211221221121211111121211221122211111111111111111111111111111", "positions_angstrom": [[1.405, 2.874, 11.012], [0.858, 0.258, 6.496], [0.683, 7.931, 6.148], [0.767, 7.976, 7.778], [6.187, 1.915, 12.959], [5.648, 7.048, 6.402], [1.409, 3.101, 6.561], [4.406, 3.053, 14.622], [6.904, 7.275, 5.35], [3.724, 0.987, 11.089], [1.898, 9.437, 14.329], [8.52, 2.298, 8.023], [5.252, 1.186, 10.645], [6.895, 10.13, 11.848], [2.857, 6.079, 7.868], [3.552, 1.868, 12.459], [3.274, 4.211, 14.898], [4.694, 1.817, 13.628], [1.097, 5.312, 9.732], [2.147, 8.802, 9.842], [10.346, 3.455, 6.303], [1.143, 9.414, 5.614], [2.943, 1.389, 9.766], [8.97, 7.417, 9.857], [4.306, 6.373, 5.746], [8.108, 4.556, 6.802], [7.948, 8.412, 7.435], [8.141, 2.042, 5.55], [7.624, 7.886, 10.624], [8.135, 2.994, 9.482], [9.729, 6.508, 10.948], [2.864, 4.506, 12.143], [6.104, 7.13, 13.758], [8.178, 8.204, 5.814], [6.48, 8.977, 10.753], [1.36, 10.481, 8.019], [1.685, 6.778, 5.62], [3.328, 9.995, 11.631], [6.452, 9.745, 9.353], [4.985, 8.404, 10.854], [8.206, 0.493, 6.104], [6.148, 6.028, 7.551], [6.591, 1.208, 11.531], [6.993, 0.261, 7.199], [1.883, 3.704, 14.26], [3.328, 8.272, 10.834], [1.627, 2.932, 8.148], [8.802, 3.104, 6.627], [9.929, 8.795, 9.606], [5.395, 8.51, 7.132], [6.852, 3.969, 9.053], [9.34, 3.922, 10.064], [5.53, 6.26, 12.572], [9.749, 0.4, 6.618], [2.838, 5.842, 6.274], [2.275, 2.861, 9.63], [10.343, 5.028, 10.756], [6.28, 6.342, 15.238], [6.639, 9.308, 7.867], [1.596, 1.596, 5.928], [1.507, 3.664, 12.545], [2.412, 4.269, 5.988], [3.386, 6.613, 10.365], [7.732, 1.951, 10.667], [9.667, 7.594, 5.624], [8.064, 9.692, 5.109], [2.668, 5.538, 9.374], [0.899, 9.18, 8.869], [7.376, 5.182, 8.119], [8.445, 6.258, 8.787], [2.968, 7.764, 12.407], [3.364, 4.078, 9.548], [4.098, 6.402, 21.958], [3.767, 8.151, 23.768], [2.619, 9.902, 23.342], [6.576, 4.652, 23.722], [8.145, 1.242, 20.223], [9.02, 8.155, 23.766], [6.619, 9.905, 21.763], [3.434, 10.144, 19.134], [-0.045, 1.152, 22.236], [9.603, 10.069, 13.702], [5.212, 4.651, 22.244], [8.116, 8.038, 19.801], [2.622, 2.901, 23.34], [1.324, 4.657, 23.718], [2.634, 7.751, 19.229], [6.625, 6.396, 21.761], [4.922, 8.229, 14.36], [9.321, 8.075, 18.114], [4.095, 2.902, 21.949], [4.093, 9.904, 21.958], [9.346, 6.405, 21.953], [1.323, 1.152, 23.708], [9.02, 4.657, 23.769], [7.408, 9.989, 19.857], [8.719, 10.018, 18.034], [7.875, 6.402, 23.346], [5.21, 1.154, 22.247], [9.018, 1.148, 23.764], [7.873, 2.903, 23.351], [5.501, 8.121, 20.05], [1.37, 2.906, 21.756], [7.008, 2.834, 19.705], [4.371, 6.712, 16.133], [6.625, 2.902, 21.764], [2.565, 4.82, 19.494], [9.346, 2.906, 21.96], [0.729, 1.054, 19.958], [1.519, 9.75, 19.621], [9.339, 9.902, 21.948], [6.578, 8.152, 23.714], [1.374, 2.969, 19.528], [1.37, 9.899, 21.755], [1.374, 6.401, 21.756], [7.638, 0.89, 16.932], [9.354, 4.347, 17.963], [3.764, 1.156, 23.768], [4.201, 4.33, 18.477], [2.622, 6.401, 23.344], [5.427, 4.705, 20.119], [4.611, 1.14, 18.263], [6.703, 6.406, 19.516], [0.699, 0.649, 15.768], [0.115, 4.58, 20.134], [0.199, 8.216, 20.041], [-0.04, 4.656, 22.241], [4.949, 8.537, 16.964], [1.326, 8.154, 23.713], [7.682, 6.806, 17.753], [3.113, 2.481, 18.606], [7.873, 9.901, 23.344], [6.576, 1.156, 23.723], [1.247, 6.333, 19.647], [6.302, 10.388, 18.301], [3.766, 4.648, 23.763], [-0.041, 8.156, 22.238], [5.208, 8.153, 22.244], [8.731, 1.751, 15.26], [5.439, 1.32, 20.154], [8.841, 4.765, 16.141], [-0.084, 6.301, 18.137], [0.767, 9.265, 17.649], [3.187, -0.042, 16.597], [5.621, 2.956, 18.178], [7.258, 9.911, 15.454], [0.221, 4.648, 12.292], [4.499, 0.249, 14.174], [8.019, 6.317, 15.982], [0.422, 3.202, 17.873], [2.579, 7.782, 16.272], [3.501, 9.283, 13.389], [0.378, 2.147, 13.2], [9.142, 7.842, 15.899], [3.657, 5.74, 14.396], [10.153, 1.122, 14.426], [7.526, 7.776, 13.462], [4.27, 8.469, 18.747], [8.448, 8.887, 14.532], [5.032, 6.185, 18.014], [5.412, 9.878, 15.653], [3.495, 4.66, 16.499], [7.921, 4.707, 19.474], [5.607, 1.109, 16.404], [1.879, 9.441, 16.14], [8.173, 2.562, 17.937], [3.722, 6.014, 12.439]]}, "run_times": ["melt and quench of 2 cells with the learned potential PET-MAD, 64 runs (167 atoms): 2,276 to 6,122 s each on 4 vCPUs (AMD EPYC, Intel Xeon).", "r²SCAN relaxation, 128 runs (167 atoms): 87 to 890 s each on 16 vCPUs (AMD EPYC, Intel Xeon).", "HSE06 single point, 4 runs (167 atoms): 673 to 1,024 s each on 16 vCPUs (AMD EPYC, Intel Xeon)."]}